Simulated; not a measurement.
{"formula": "EuNi2Si2", "space_group": "I4/mmm", "property": "relaxed structure and formation energy", "method": {"name": "r²SCAN", "program": "dft", "known_error": "On alloys and other crystals with few anions or none in our tests, it missed measured formation enthalpies by 0.05 eV per atom and volumes by 1.5% on average."}, "notes": ["A learned potential took the relaxation's first steps, and DFT finished it. No distortion of lower symmetry was looked for, except any that an order of spins or orbitals brings, so the crystal may be unstable against one.", "The hull is built from a list of measured and predicted phases of these elements, in the same method. Most of those were relaxed by a learned potential and then loosely by DFT, which in a few left the potential's cell as it was.", "In our tests the cohesive energies of 22 transition metals missed by 0.4 eV per atom on average, and a compound carries its elements' errors in proportion.", "The states at the Fermi level are averaged over about 0.1 eV.", "Our list of phases has no other structure of this formula, so none was compared.", "The relaxed crystal is itself among the listed phases, one from the Materials Project.", "r²SCAN puts Eu's filled 4f levels too high, which narrows the gap of a compound of divalent Eu or closes it, and its volume can be 5% too small. It also binds trivalent Eu too weakly, by about 0.6 eV for each Eu atom beyond its usual error, in our test against measurement.", "r²SCAN can choose the wrong magnetic order in a metal."], "structure": {"cell": {"a": 4.005, "c": 9.699}, "sites": [["Eu", "2a", 0, 0, 0], ["Ni", "4d", 0, 0.5, 0.25], ["Si", "4e", 0, 0, 0.3676]], "relaxed_in": "r²SCAN", "before_relaxation": {"source": "a calculated one from the Materials Project", "space_group": "I4/mmm", "cell": {"a": 4.011, "c": 9.725}, "sites": [["Eu", "2a", 0, 0, 0], ["Ni", "4d", 0, 0.5, 0.25], ["Si", "4e", 0, 0, 0.3668]]}}, "values": {"formation_energy_eV_per_atom": -0.69, "energy_above_hull_meV_per_atom": 0, "cohesive_energy_eV_per_atom": 4.85, "band_gap_eV": 0.0, "states_at_fermi_level_per_eV_per_atom": 0.87, "unenhanced_sommerfeld_coefficient_mJ_per_K2_per_mol_of_atoms": 2.04, "density_g_per_cm3": 6.95, "volume_Å3_per_atom": 15.55, "magnetic_order": "antiferromagnetic", "kind_of_order_is_decided_in_this_method": true, "net_moment_μB_per_formula_unit": 0.0, "dimensions_of_bonding": 3, "is_polar": false, "nearest_neighbours_Å": {"Ni–Si": 2.3, "Eu–Si": 3.11}, "neighbours": {"Eu": "8 Si at 3.11 Å and 8 Ni at 3.14 Å [2 more Si at 3.57 Å]", "Ni": "4 Si at 2.30 Å, 4 Ni at 2.83 Å and 4 Eu at 3.14 Å", "Si": "4 Ni at 2.30 Å, 1 Si at 2.57 Å and 4 Eu at 3.11 Å [1 more Eu at 3.57 Å]"}, "lowest_mixture_of_other_formulas": [{"formula": "EuNi5Si3", "space_group": "Cmcm", "share_of_atoms": 0.45, "formation_energy_eV_per_atom": -0.637, "structure_is_by_analogy": true}, {"formula": "EuNiSi2", "space_group": "Cmcm", "share_of_atoms": 0.4, "formation_energy_eV_per_atom": -0.699, "structure_is_from": "the Materials Project"}, {"formula": "EuNiSi", "space_group": "P2_13", "share_of_atoms": 0.15, "formation_energy_eV_per_atom": -0.65, "structure_is_by_analogy": true}], "energy_above_that_mixture_meV_per_atom": -27}, "notes_on_the_results": {"notes": ["The formation energy is relative to distorted bcc Eu (antiferromagnetic in r²SCAN), ferromagnetic fcc Ni and diamond Si."]}, "run_times": {"relaxation_and_ground_state": ["r²SCAN single point, 10 runs (spin-polarised): from 12 s (5 atoms, 392 k-points, light settings) to 2.2 min (5 atoms, 1,152 k-points) on 4 vCPUs, summing to 6.3 min.", "r²SCAN single point, 2 runs (10 atoms, spin-polarised): 29 s (256 k-points, light settings) and 34 s (576 k-points) on 16 vCPUs.", "r²SCAN relaxation (5 atoms, 512 k-points, spin-polarised, 6 steps): 60 s on 4 vCPUs (AMD EPYC).", "r²SCAN relaxation (10 atoms, 240 k-points, spin-polarised, 4 steps): 73 s on 16 vCPUs (Intel Xeon).", "r²SCAN single point with band energies (10 atoms, 576 k-points, bands at 240 k-points, spin-polarised): 60 s on 16 vCPUs (AMD EPYC).", "Together these used 82 vCPU-minutes."]}}